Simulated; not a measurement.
{"formula": "Ba2IrPtGe", "space_group": "P4/nmm", "property": "Bader charges", "method": {"name": "r²SCAN, with Bader's analysis of the density", "program": "our DFT code", "known_error": "In our tests on over 100 crystals, our DFT code's and VASP's mean charges of an element differed by 0.01 e in the median, and by about 0.3 e at most, in perchlorates, where our DFT code's match a calculation with all the electrons."}, "notes": ["A Bader charge is not an oxidation state: in a salt it's usually smaller, and in an alloy it also counts how the atoms share the space.", "Our own script averages the atoms' charges, and gives any maximum of the density on a bond between two like atoms of a non-metal or metalloid to those atoms.", "Electrons between the atoms, as in an electride, count as an atom's unless the density has a maximum there.", "The values leave out spin–orbit coupling."], "structure": {"origin_choice": 2, "cell": {"a": 4.336, "c": 15.285}, "sites": [["Ba", "2c", 0.25, 0.25, 0.1786], ["Ba", "2c", 0.25, 0.25, 0.5957], ["Ir", "2a", 0.75, 0.25, 0], ["Pt", "2c", 0.25, 0.25, 0.3823], ["Ge", "2c", 0.25, 0.25, 0.9181]], "relaxed_in": "r²SCAN", "starting_structure": "a calculated one from the Alexandria database"}, "values": {"mean_charges_e": {"Ba": 1.22, "Ir": -0.82, "Pt": -1.48, "Ge": -0.13}, "mean_basin_volumes_Å3": {"Ba": 29.0, "Ir": 22.2, "Pt": 39.0, "Ge": 24.4}}, "ground_state": {"method": "r²SCAN", "program": "our DFT code", "energy_above_hull_meV_per_atom": 28, "magnetic_order": "none"}, "run_times": {"this_property": ["Our DFT code, r²SCAN single point with Bader charges (10 atoms, 324 k-points): 71 s on 4 vCPUs (Intel Xeon)."]}}